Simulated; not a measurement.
{"formula": "Cs2ThBr6", "space_group": "P-3m1", "property": "band gap", "method": {"name": "HSE06, without phonons or spin–orbit coupling, but for the values that name the coupling", "program": "dft"}, "notes": ["The change that spin–orbit coupling makes to the gap is from HSE06 made self-consistent with it."], "caution": "The crystal's structure or ground state is in some doubt; see the notes after the results.", "values": {"band_gap_eV": 5.25, "gap_type": "direct", "valence_top_at": "Γ", "conduction_bottom_at": "Γ", "least_direct_gap_eV": 5.25, "band_gap_with_spin_orbit_eV": 5.16, "least_direct_gap_with_spin_orbit_eV": 5.16}, "structure": {"cell": {"a": 7.869, "c": 6.312}, "sites": [["Cs", "2d", "1/3", "2/3", 0.2543], ["Th", "1a", 0, 0, 0], ["Br", "6i", 0.1728, 0.8272, 0.7506]], "relaxed_in": "r²SCAN+rVV10", "starting_structure": "a calculated one from the Alexandria database"}, "ground_state": {"method": "r²SCAN+rVV10", "program": "dft", "energy_above_hull_meV_per_atom": 0, "band_gap_eV": 4.37, "band_gap_with_spin_orbit_eV": 4.28, "magnetic_order": "none"}, "notes_on_the_results": {"notes": ["The remaining notes are on the crystal's structure and ground state.", "Learned potentials relaxed some other structures of this formula and put them higher, and DFT didn't calculate them, so one may still be lower."], "on_the_method": {"known_error": "In our tests on ten ionic halides to which it gave 4 to 6 eV, HSE06 was 1.1 to 2.6 eV narrower than the measured band gap."}}, "run_times": {"this_property": ["HSE06 single point with band energies (9 atoms, 18 k-points, bands at 4 k-points): 29 s on 16 vCPUs (Intel Xeon).", "HSE06 single point (9 atoms, 18 k-points): 13 s on 16 vCPUs (Intel Xeon).", "HSE06+SOC single point (9 atoms, 18 k-points): 50 s on 16 vCPUs (Intel Xeon).", "Together these used 25 vCPU-minutes."]}}